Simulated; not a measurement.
{"subject": "Segregation of Si in place of Ru to the Σ9 (221)[1-10] symmetric tilt boundary of RuAl (CsCl type)", "series": ["Guests in place of Ru at the Σ9 (221)[1-10] symmetric tilt boundary of RuAl (CsCl type), in which the guest changes", "Si in place of Ru at the grain boundaries of RuAl (CsCl type), in which the boundary changes"], "method": "Plane-wave PAW r²SCAN, at a cutoff of 450 eV, with no spin–orbit coupling, zero-point energy or entropy. The periodic cell has 144 sites and one guest for every 0.80 nm² of the boundary, 8.9 Å from its images. Its size is fixed, and its second boundary, whose atoms are held, is 12.2 Å away. The learned potential PET-MAD proposed forms at the boundary from 36 starts. r²SCAN relaxed 4 of those forms, mostly the likeliest to be lowest. The perfect crystal, in a cell of 128 sites, was searched likewise. Throughout, the perfect crystal included, the guest replaces one Ru atom. It may prefer another sort of site, which isn't compared here. A guest beside a vacancy wasn't tried, and a large one may lie lower there. Relaxations ran to 0.015 eV/Å, looser than the program's default, on 5 k-points with a Gaussian smearing of 0.25 eV. Each energy is a single point on 30 k-points, at a smearing of 0.15 eV, with a search for lower electronic states, extrapolated to no smearing. In those the program solves a few k-points and interpolates to the rest, which isn't its default, and the search's trials take a coarser mesh. The other cells' meshes are about as dense. The other methods are such single points on r²SCAN's lowest structures, scaled to their own volume of RuAl: PBEsol (360 eV, lengths × 0.9975) and RPBE (360 eV, lengths × 1.0131). Neighbours are an element's atoms up to 1.25 times as far as its nearest. A segregation energy is a form's energy less that of the guest's lowest form in the perfect crystal, so a negative one means that the boundary binds it. The perfect crystal's lowest form was also relaxed in r²SCAN in a cell of 432 sites. That changes its lowest energy by -0.11 eV in r²SCAN, and the segregation energies count from there. PBEsol and RPBE take r²SCAN's change. Whether the guest would dissolve or precipitate isn't tested.", "known_errors": "In our tests on 6 cases in conducting compounds, twice the area moved the lowest segregation energy by 0.03 eV on average (3% of the mean size, and at most 0.05 eV), and the change in the work of separation by 0.02 eV on average (2% of the mean size, and at most 0.03 eV). Harder searches on other potentials found a form over 0.05 eV lower, in the bulk or at the boundary, in 1 of 20 random cases, and on the faces in 1 of 20. The wider cells were of NiAl, RuAl and TiN, the searches were in those, ZrN and TaN, and neither had a silicide or an antisite. ", "lab_check": "Too few measurements could be compared to pass or fail our segregation energies in conducting compounds. Against the only one, a loosely measured free energy in NiAl, r²SCAN bound the guest too strongly, by 438% of the measured size.", "clean_boundary": {"method": "r²SCAN", "crystal": "CsCl type", "sigma": 9, "disorientation_deg": 38.94, "energy_J_m2": 1.582, "excess_volume_A": 0.28, "work_of_separation_J_m2": 3.98, "roomiest_hole_radius_A": 2.03, "roomiest_hole_radius_in_the_bulk_A": 1.67, "repeat_in_coincidence_cells": 1, "found_by": "A search of 1,009 trials on interatomic potentials, ranked by the learned PET-MAD, varied the grains' slide, the boundary's number of atoms and its repeat, at the crystal's composition. r²SCAN relaxed the lowest candidates, and this is the lowest of those that ended soundly, or the simplest that ties with it. Another form lies within 3% of its energy."}, "in_the_perfect_crystal": [{"form": "in place of Ru", "r²SCAN": {"site_without_the_guest": {"neighbours": "8 Al at a mean 2.58 Å and 6 Ru at a mean 2.98 Å", "Voronoi_volume_A3": 13.3}, "guest_to_neighbours_A": {"Al": [2.71, 2.71, 2.71, 2.71, 2.71, 2.71, 2.71, 2.71], "Ru": [2.87, 2.88, 2.88, 2.88, 2.88, 2.88]}, "guest_Voronoi_volume_A3": 14.2, "largest_move_of_the_host_A": 0.13, "guest_Bader_charge_e": -0.94}}], "at_the_boundary": [{"form": "in place of Ru, 1.3 Å from the plane", "such_places_per_nm2": 7.49, "r²SCAN": {"site_without_the_guest": {"neighbours": "7 Al at a mean 2.64 Å and 5 Ru at a mean 2.82 Å", "Voronoi_volume_A3": 13.8}, "guest_off_that_site_A": 0.31, "guest_to_neighbours_A": {"Ru": [2.36, 2.57, 2.61, 2.62], "Al": [2.45, 2.73, 2.74, 2.86, 2.86, 2.93, 2.94]}, "guest_Voronoi_volume_A3": 14.4, "largest_move_of_the_host_A": 0.42, "guest_Bader_charge_e": -0.26, "segregation_energy_eV": -1.36}}, {"form": "in place of Ru, 1.6 Å from the plane", "such_places_per_nm2": 7.49, "r²SCAN": {"site_without_the_guest": {"neighbours": "8 Al at a mean 2.68 Å and 6 Ru at a mean 2.94 Å", "Voronoi_volume_A3": 14.0}, "guest_off_that_site_A": 1.43, "guest_to_neighbours_A": {"Ru": [2.31, 2.35, 2.35], "Al": [2.49, 2.6, 2.6, 2.72]}, "guest_Voronoi_volume_A3": 14.7, "largest_move_of_the_host_A": 0.86, "guest_Bader_charge_e": 0.27, "segregation_energy_eV": -0.99}}, {"form": "off its site, 1.3 Å from the plane, with one Ru site (the tightest) left empty 1.8 Å away", "such_places_per_nm2": 7.49, "r²SCAN": {"site_without_the_guest": {"neighbours": "7 Al at a mean 2.52 Å and 6 Ru at a mean 3.03 Å", "Voronoi_volume_A3": 13.3}, "guest_off_that_site_A": 1.79, "guest_to_neighbours_A": {"Ru": [2.26, 2.49, 2.49, 2.67, 2.67], "Al": [2.37, 2.58, 2.58, 2.68]}, "guest_Voronoi_volume_A3": 13.8, "largest_move_of_the_host_A": 0.96, "guest_Bader_charge_e": -0.2, "segregation_energy_eV": -0.95}}, {"form": "off its site, 1.2 Å from the plane, with one Ru site (the roomiest) left empty 3.0 Å away", "such_places_per_nm2": 3.75, "r²SCAN": {"site_without_the_guest": {"neighbours": "8 Al at a mean 2.62 Å and 6 Ru at a mean 3.06 Å", "Voronoi_volume_A3": 14.1}, "guest_off_that_site_A": 2.95, "guest_to_neighbours_A": {"Ru": [2.23, 2.35, 2.41, 2.45, 2.48], "Al": [2.32, 2.59, 2.81, 2.9]}, "guest_Voronoi_volume_A3": 12.6, "largest_move_of_the_host_A": 1.06, "guest_Bader_charge_e": 0.19, "segregation_energy_eV": -0.18}}], "lowest_form": {"segregation_energy_eV": {"r²SCAN": -1.36, "PBEsol": -1.4, "RPBE": -1.33}, "agreement": "The methods agree on the sign. In r²SCAN, PBEsol and RPBE the boundary binds the guest. They span 0.07 eV, or 5% of the largest."}, "cohesion": {"method": "The cell is parted at the weakest cut that was found for the clean boundary (others may be as weak) by 13 Å of vacuum, with a dipole correction, and relaxed. The change in the work of separation is the guest's energy on the faces less that in its lowest form at the boundary (Rice and Wang's measure), so a positive one strengthens it and a negative one embrittles it. This is ideal brittle parting, with no plasticity, and it matters only as far as the guest gathers there. r²SCAN relaxed 5 of the potential's forms on the faces.", "lab_check": "Too few measurements could be compared to pass or fail our changes to cohesion in conducting compounds. r²SCAN had the right sign for 0 of 2 guests that mechanical tests find to strengthen NiAl's boundaries, or for 2 of 2 with the guest left where the cut finds it. No other compound was checked.", "doubts": ["Some of these results are doubtful; see the notes after them."], "with_the_guest_in_its_lowest_form_on_or_just_under_either_face": {"form": "0.4 Å beyond the outermost plane of a face that ends in Al and Ru, with one Ru site left empty 3.0 Å away", "r²SCAN": {"site_without_the_guest": {"neighbours": "4 Al at a mean 2.55 Å and 3 Ru at a mean 2.75 Å"}, "guest_off_that_site_A": 2.99, "guest_to_neighbours_A": {"Ru": [2.32, 2.32, 2.34], "Al": [2.56, 3.06, 3.08]}, "largest_move_of_the_host_A": 0.21, "guest_Bader_charge_e": 0.46, "change_in_work_function_eV": 0.11, "segregation_energy_eV": -3.03}, "change_in_work_of_separation_eV_per_guest": {"r²SCAN": -1.66, "PBEsol": -2.27, "RPBE": -1.88}, "at_this_coverage": {"r²SCAN": {"J_m2": -0.33, "percent_of_the_clean_work": -8.3}}, "agreement": "The methods agree on the sign. In r²SCAN, PBEsol and RPBE it lowers the work of separation of the boundary. They span 0.61 eV, or 27% of the largest."}, "with_the_guest_left_where_that_cut_finds_it": {"form": "0.8 Å beyond the outermost plane of a face that ends in Al and Ru, with one Ru site left empty on the other face", "r²SCAN": {"site_without_the_guest": {"neighbours": "4 Al at a mean 2.55 Å and 3 Ru at a mean 2.75 Å"}, "guest_to_neighbours_A": {"Ru": [2.26, 2.26], "Al": [2.77, 2.77, 3.11]}, "largest_move_of_the_host_A": 0.21, "guest_Bader_charge_e": 0.48, "change_in_work_function_eV": -0.01, "segregation_energy_eV": -2.26}, "change_in_work_of_separation_eV_per_guest": {"r²SCAN": -0.89, "PBEsol": -1.33, "RPBE": -1.05}, "at_this_coverage": {"r²SCAN": {"J_m2": -0.18, "percent_of_the_clean_work": -4.5}}, "agreement": "The methods agree on the sign. In r²SCAN, PBEsol and RPBE it lowers the work of this parting, which isn't the easiest. They span 0.44 eV, or 33% of the largest."}, "notes_on_the_results": {"doubts": ["In r²SCAN, PBEsol and RPBE, on the faces, the cell without the guest is magnetic, and the guest can change its moments.", "So its faces are metastable, and the value of a guest that disturbs them is unsure by up to about 0.4 eV."]}}, "structure": {"about": "The lowest form at the boundary, relaxed in r²SCAN, in Å, from the guest outwards. The boundary is normal to z.", "cell": [[6.328, 6.328, 0.0], [-6.328, 6.328, 0.0], [0.0, 0.0, 24.43]], "atoms": "Si 0.00 0.00 0.00; Ru 0.00 0.34 2.33; Al 0.00 -1.87 -1.58; Ru 0.00 -2.32 1.10; Ru 1.99 -0.26 -1.68; Ru -1.99 -0.26 -1.68; Al 0.00 2.47 1.16; Al 0.00 1.17 -2.48; Al -2.15 -0.99 1.61; Al 2.16 -0.99 1.60; Al -2.14 1.94 -0.51; Al 2.14 1.94 -0.51; Ru 0.00 3.34 -1.02; Ru -2.08 -3.07 -1.02; Ru 2.09 -3.07 -1.02; Al -2.11 1.87 2.86; Al 2.11 1.87 2.86; Ru 0.00 -0.97 -3.91; Al 0.00 -1.71 3.82; Ru -4.18 0.30 -0.06; Ru 4.19 0.31 -0.06; Ru -2.09 2.54 -2.96; Ru 2.09 2.54 -2.96; Al 0.00 -4.47 -0.49; Al -2.11 -3.86 1.18; Al 2.11 -3.86 1.18; Ru -2.11 3.95 1.18; Ru 2.11 3.95 1.18; Ru 0.00 3.27 3.37; Al -2.10 -2.36 -3.47; Al 2.11 -2.36 -3.47; Ru -2.12 -0.26 4.22; Ru 2.13 -0.26 4.22; Al -4.17 -1.74 -1.46; Al 4.17 -1.74 -1.46; Al -2.10 0.41 -4.35; Al 2.10 0.41 -4.35; Ru 0.00 -3.85 -3.01; Ru -4.28 0.32 2.46; Ru 4.28 0.32 2.46; Al 0.00 1.15 4.82; Al -4.20 1.15 -2.48; Ru -2.10 -3.05 3.37; Ru 2.10 -3.05 3.37; Al 4.20 1.15 -2.48; Al 0.00 -4.38 2.86; Ru 0.00 1.84 -4.92; Al 0.00 3.99 -3.48; Al 0.00 5.36 1.10; Ru -4.20 -0.97 -3.90; Ru 4.21 -0.97 -3.90; Al -4.21 -1.77 3.84; Al 4.21 -1.77 3.84; Al 0.00 -3.04 -5.48; Ru -2.10 2.54 5.35; Ru 2.10 2.54 5.35; Ru 0.00 6.06 -1.77; Ru 0.00 -0.97 6.29; Al 0.00 -0.29 -6.39; Ru -2.11 -1.66 -5.94; Ru 2.11 -1.66 -5.94; Ru 0.00 -3.77 5.34; Al -4.22 1.17 4.88; Al 4.22 1.17 4.88; Al -2.11 -2.34 5.84; Al 2.11 -2.34 5.84; Al -2.11 3.29 -5.46; Al 2.11 3.29 -5.47; Ru -4.21 1.84 -4.92; Ru 4.21 1.84 -4.92; Al 0.00 3.99 5.82; Al -2.11 0.41 6.76; Al 2.11 0.41 6.76; Ru -2.11 1.15 -6.86; Ru 2.11 1.15 -6.86; Ru 0.00 6.07 4.12; Al 0.00 -5.95 -4.39; Ru 0.00 1.85 7.28; Ru 0.00 4.66 -5.95; Ru -4.22 -0.97 6.29; Ru 4.23 -0.96 6.29; Al -4.22 -0.29 -6.38; Al 4.22 -0.29 -6.38; Al 0.00 2.52 -7.35; Al 0.00 -3.03 7.85; Ru 0.00 -2.36 -8.09; Al -2.11 -3.80 -7.34; Al 2.11 -3.80 -7.34; Ru 0.00 -5.17 -6.87; Ru -4.22 1.85 7.31; Ru 4.22 1.85 7.31; Al -2.11 -0.86 -8.38; Al 2.11 -0.86 -8.38; Ru -2.11 -1.66 8.32; Ru 2.11 -1.66 8.32; Al 0.00 -0.28 8.76; Al -2.11 3.29 7.85; Al 2.11 3.29 7.85; Ru 0.00 0.42 -8.84; Al 0.00 -5.91 6.74; Ru -2.10 3.96 -8.09; Ru 2.11 3.96 -8.09; Ru 0.00 4.67 8.31; Ru -2.11 1.16 9.25; Ru 2.11 1.16 9.25; Al -4.22 -0.29 8.76; Al 4.22 -0.29 8.76; Al -2.11 1.79 -9.35; Al 2.11 1.79 -9.35; Ru -4.22 0.43 -8.84; Ru 4.22 0.43 -8.84; Al 0.00 5.47 -8.38; Al 0.00 2.53 9.72; Ru 0.00 3.39 -9.76; Al 0.00 -4.54 -9.35; Ru -2.11 -2.93 -9.76; Ru 2.11 -2.93 -9.76; Ru 0.00 -5.17 9.24; Al -2.11 -3.80 9.73; Al 2.11 -3.80 9.73; Ru 0.00 -2.36 10.46; Al -2.11 -0.86 10.76; Al 2.11 -0.86 10.76; Al 0.00 1.24 -11.02; Al 0.00 -1.67 -11.02; Ru 0.00 0.43 11.22; Ru -2.11 -0.27 -11.02; Ru 2.11 -0.27 -11.02; Ru -2.11 3.96 10.47; Ru 2.11 3.96 10.47; Al -4.22 1.24 -11.02; Al 4.22 1.24 -11.02; Al -4.22 -1.67 -11.02; Al 4.22 -1.67 -11.02; Ru -4.22 0.42 11.22; Ru 4.22 0.42 11.22; Al -2.11 1.79 11.74; Al 2.11 1.79 11.74; Al 0.00 5.47 10.75; Ru 0.00 6.06 -11.02; Al 0.00 -4.54 11.74; Ru 0.00 3.39 12.14; Ru -2.11 -2.93 12.14; Ru 2.11 -2.93 12.14"}, "run_times": ["relaxations with the learned potential PET-MAD, which propose the guest's sites, 3 runs (128 to 144 atoms): 51 to 191 s each on 16 vCPUs (AMD EPYC, Intel Xeon).", "r²SCAN relaxation, 12 runs (128 to 144 atoms): 80 to 1,432 s each on 8 vCPUs (AMD EPYC, Intel Xeon).", "r²SCAN single point, with a search for lower electronic states, in the DFT code, 5 runs (128 to 144 atoms): 162 to 972 s each on 16 vCPUs (AMD EPYC, Intel Xeon).", "r²SCAN single point, with a search for lower electronic states, in the DFT code, 4 runs (128 to 144 atoms): 28 to 94 s each on one H200.", "PBEsol stresses of the perfect crystal, for its lattice, in the DFT code (2 atoms): 5 s on 16 vCPUs (AMD EPYC).", "PBEsol single point, with a search for lower electronic states, in the DFT code, 3 runs (128 to 144 atoms): 18 to 50 s each on one H100.", "PBEsol single point, with a search for lower electronic states, in the DFT code, 2 runs (128 to 144 atoms): 17 to 43 s each on one H200.", "RPBE stresses of the perfect crystal, for its lattice, in the DFT code (2 atoms): 5 s on 16 vCPUs (AMD EPYC).", "RPBE single point, with a search for lower electronic states, in the DFT code, 2 runs (128 to 144 atoms): 18 to 45 s each on one H200.", "RPBE single point, with a search for lower electronic states, in the DFT code, 3 runs (128 to 144 atoms): 21 to 38 s each on one H100.", "PBEsol single point, with a search for lower electronic states, in the DFT code, 2 runs (144 atoms): 277 to 284 s each on 16 vCPUs (AMD EPYC).", "RPBE single point, with a search for lower electronic states, in the DFT code, 2 runs (144 atoms): 305 to 400 s each on 16 vCPUs (AMD EPYC, Intel Xeon).", "r²SCAN relaxation, 6 runs (144 atoms): 481 to 1,041 s each on 16 vCPUs (AMD EPYC, Intel Xeon).", "r²SCAN relaxation, 5 runs (144 to 432 atoms): 19 to 32 s each on one H100.", "r²SCAN single point, with a search for lower electronic states, in the DFT code, 5 runs (128 to 432 atoms): 35 to 188 s each on one H100."]}